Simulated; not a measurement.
{"material": "amorphous Al₃₉Zn₃₅In₂₆ oxide", "nominal_atomic_percent": {"Al": 16.77, "In": 11.18, "O": 56.99, "Zn": 15.05}, "how_its_cells_were_made": "The learned potential PET-MAD-S 1.6 cooled 6 melts of about 100 atoms (starting temperature 3100 to 3500 K) at 67 to 77 K/ps, with its pressure corrected to DFT's, to 45% of their starting temperature, and then to 300 K in a few ps. VASP, in r²SCAN+rVV10 without spin, then relaxed each glass's atoms and volume at 0 K. Springs kept the hot anions from pairing. So fast a quench leaves more disorder than a real glass has, and the composition may really crystallise or unmix.", "cells": 6, "density": {"method": "The volume that VASP's r²SCAN+rVV10 gave after the learned potential's quench.", "known_error": "It was 4% from the measured density (root mean square) in 45 oxide glasses and dense films.", "g_per_cm3": 5.1}, "thermal_conductivity": {"method": "Calculated by the harmonic theory of Allen and Feldman, in r²SCAN+rVV10 without spin, by our plane-wave PAW DFT code. That relaxed each cell's atoms again at its volume, to 0.003 eV/Å, and found its force constants by perturbation theory, at 500 eV and Γ. They were interpolated to 4×4×4 wavevectors, with the long-ranged forces of the Born charges. A mode's diffusivity sums its couplings to the others by the heat flux, and we gave that sum's delta function a Gaussian's standard deviation of 1.2 meV, which is four spacings of the lower half of the modes. The modes have Bose–Einstein statistics, and the structure is frozen at every temperature. Anharmonicity, the long free paths of sound waves, any electrons' heat and a film's interfaces are left out.", "known_error": "It usually reads low, and it failed its check on films. For about 55 bulk oxide glasses at room temperature, it gave a median 0.8 of the measured value, and 0.65 to 1.1 for eight in ten. About a quarter of those were measured as diffusivities, which we multiplied by our own heat capacities. For 19 oxide and nitride films the median was 0.8 too, but that range was 0.5 to 1.6, and it predicted the changes between one laboratory's films no better than assuming none. In–Zn and In–Ga–Zn oxides read 0.45 to 0.75, and no oxide of Hf or Zr could be checked. Other temperatures are nearly unchecked, and the cold values can be much lower still, as Si₃N₄'s was at 100 K.", "numerical_tests": "In tests on three to fourteen oxide cells each, other k-points, a higher cutoff or HSE06 moved the value at 300 K by under 2%. Twice the atoms moved Al₂O₃'s by 2%, and SiO₂'s by −1 ± 8%. VASP's force constants, with our own sum, agreed within 3% in two cells.", "at_300_k_w_per_m_k": 0.839, "its_standard_error_over_the_cells": 0.02, "by_cell_at_300_k_w_per_m_k": {"1": 0.874, "2": 0.851, "3": 0.807, "4": 0.83, "5": 0.771, "6": 0.902}, "thermal_diffusivity_at_300_k_mm2_per_s": 0.325, "by_temperature_w_per_m_k": {"100 K": 0.43, "150 K": 0.589, "200 K": 0.702, "250 K": 0.782, "300 K": 0.839, "400 K": 0.91, "500 K": 0.95, "600 K": 0.974}}, "minimum_thermal_conductivity": {"method": "Cahill and Pohl's formula, for comparison, with the speeds of sound from Voigt's averages of VASP's r²SCAN+rVV10 elastic constants. For those a learned potential proposed how the ions follow a strain.", "known_error": "For about 75 oxides and nitrides, the value at 300 K was a median 1.0 times the measured one, and 0.7 to 1.6 for eight in ten. Such cells' Young's moduli average about a fifth under the measured ones, so the speeds are probably a tenth low.", "longitudinal_and_transverse_speeds_km_per_s": [5.8, 2.95], "at_300_k_w_per_m_k": 1.1, "at_high_temperature_w_per_m_k": 1.3}, "thermodynamics": {"method": "Our harmonic sums over the same r²SCAN+rVV10 modes of our DFT code, at constant volume.", "known_error": "They weren't checked against measurements. They leave out anharmonicity, expansion, the glass transition and the configurational entropy.", "heat_capacity_j_per_g_k": {"100 K": 0.206, "150 K": 0.31, "200 K": 0.393, "250 K": 0.457, "300 K": 0.505, "400 K": 0.568, "500 K": 0.605, "600 K": 0.628}, "vibrational_entropy_at_300_k_j_per_k_and_mole_of_atoms": 19.1, "zero_point_energy_mev_per_atom": 72.1}, "vibrations": {"method": "Our sums over the same harmonic r²SCAN+rVV10 modes and Allen–Feldman diffusivities of our DFT code, with the cells pooled. A participation ratio is 1 where all atoms share a mode's energy equally.", "known_error": "They weren't checked against measurements. In four cells of various glasses, VASP's wavenumbers agreed within about 5 cm⁻¹ (root mean square). So small a cell describes the lowest band poorly, and overstates a localised mode's participation ratio.", "columns": ["per cent of the modes", "their mean diffusivity in mm²/s", "per cent of the conductivity at 300 K", "their mean participation ratio at Γ", "per cent of the infrared intensity at Γ, by the Born charges of every cell"], "by_wavenumber_per_cm": {"0 to 50": [1.2, 1.027, 5.0, 0.11, 0.1], "50 to 100": [7.4, 0.477, 14.6, 0.22, 1.0], "100 to 150": [10.2, 0.394, 16.3, 0.27, 1.8], "150 to 200": [8.7, 0.389, 13.3, 0.35, 3.3], "200 to 250": [7.7, 0.344, 10.0, 0.4, 4.0], "250 to 300": [6.7, 0.301, 7.3, 0.4, 5.1], "300 to 350": [6.7, 0.285, 6.5, 0.37, 5.3], "350 to 400": [6.8, 0.273, 5.9, 0.35, 7.3], "400 to 450": [6.7, 0.266, 5.4, 0.34, 9.2], "450 to 500": [6.3, 0.257, 4.5, 0.31, 10.5], "500 to 550": [5.8, 0.233, 3.5, 0.27, 8.6], "550 to 600": [4.9, 0.203, 2.3, 0.25, 7.2], "600 to 650": [4.6, 0.182, 1.7, 0.21, 6.7], "650 to 700": [3.9, 0.15, 1.1, 0.17, 5.5], "700 to 750": [3.5, 0.134, 0.8, 0.13, 7.6], "750 to 800": [3.4, 0.143, 0.7, 0.13, 6.4], "800 to 850": [3.1, 0.177, 0.7, 0.12, 6.0], "850 to 900": [1.8, 0.141, 0.3, 0.08, 3.4], "900 to 950": [0.4, 0.077, 0.0, 0.03, 0.8], "950 to 1000": [0.1, 0.017, 0.0, 0.02, 0.1]}}, "dielectric_response": {"method": "Perturbation theory in r²SCAN+rVV10 by our DFT code, on a shifted 2×2×2 mesh, with the ions' part from the harmonic modes at Γ. One soft mode can dominate that part in a cell, so these are medians over every cell.", "known_error": "These weren't themselves checked against measurements. In 356 oxide cells both constants were a median 2% above those of a method in VASP, whose static constant erred by about 25% against measured oxides. That one was 1.6 to 1.8 times too high for five of nine films with much La or Zr, and only 0.4 to 0.6 of the four highest measured constants, those of Nb₂O₅, SrTa₂O₆, LaLuO₃ and a bismuth borate.", "electronic_dielectric_constant": 3.66, "static_dielectric_constant": 12.5, "mean_born_charges_e": {"Al": 2.78, "In": 3.17, "O": -2.0, "Zn": 2.11}}, "run_times": ["r²SCAN+rVV10 relaxation, perturbation theory with a field and Allen–Feldman sums in our DFT code, 6 runs (100 atoms): 303 to 507 s each on 16 vCPUs (AMD EPYC)."]}